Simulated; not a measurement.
{"formula": "C3H5AgOS2", "space_group": "P2_1/c", "property": "phonon spectrum", "method": {"name": "harmonic phonons by finite displacements in r²SCAN+rVV10", "program": "The DFT code for the forces and phonopy 4.13 for the interpolation, with our own scripts for the force constants and sums", "known_error": "In our tests of r²SCAN on insulators without moments, the highest optical frequency at Γ, without any longitudinal shift, was typically 1.3% from the measured one (91 crystals) and the entropy at 298 K 1.2% (62), with nine in ten within about 6 and 4%, but one soft polar mode was 30% too low."}, "notes": ["The force constants are from frozen waves at 8 distinct wavevectors, on a superlattice that is at least 12 Å across.", "The LO–TO splitting is from Born charges and ε∞ found by perturbation theory with r²SCAN.", "The sums over the modes are given whether or not the crystal survives to each temperature, and leave out anharmonicity and thermal expansion.", "An instability between the calculated wavevectors could be missed, as could a weak one to a uniform strain.", "The Debye temperature is that of a Debye spectrum with the same mean frequency, and can lie far from the usual one, which rests on the sound waves.", "The dispersion's lines are in the reciprocal axes of the conventional cell, and run from Γ up to the wave that doubles the primitive cell. A point with * is interpolated, which is least sure for the lowest branches, and can make a real mode imaginary. At ζ = 0 the longitudinal modes have their shift for that direction. Only the lowest and the highest modes are listed, and … stands for the rest.", "Wavevectors q are in the reciprocal axes of the conventional cell.", "The remaining notes are on the crystal's structure and ground state.", "r²SCAN+rVV10 puts Cu's and Ag's filled d levels too high, so such a compound's gap is typically 0.6 to 1.1 eV too narrow, and can close."], "caution": "Some of these results are doubtful; see the notes after them.", "structure": {"cell": {"a": 12.277, "b": 6.184, "c": 7.672, "beta": 104.67}, "sites": [["Ag", "4e", 0.0821, 0.1237, 0.4255], ["H", "4e", 0.3173, 0.5167, 0.6404], ["H", "4e", 0.393, 0.0119, 0.9732], ["H", "4e", 0.4043, 0.6109, 0.2109], ["H", "4e", 0.4924, 0.6633, 0.0654], ["H", "4e", 0.507, 0.6817, 0.763], ["C", "4e", 0.1963, 0.6508, 0.3005], ["C", "4e", 0.3594, 0.6051, 0.5525], ["C", "4e", 0.4463, 0.7621, 0.6541], ["O", "4e", 0.2753, 0.7376, 0.433], ["S", "4e", 0.0971, 0.6665, 0.6943], ["S", "4e", 0.2014, 0.1131, 0.7432]], "relaxed_in": "r²SCAN+rVV10", "starting_structure": "a measured one from the Crystallography Open Database"}, "values": {"has_imaginary_modes": false, "highest_frequency_cm-1": 3148, "optical_frequencies_at_gamma_cm-1": [35, 40, 48, 48, 50, 53, 67, 71, 73, 73, 74, 78, 88, 92, 95, 100, 110, 120, 121, 122, 129, 134, 136, 136, 138, 146, 149, 155, 155, 163, 165, 170, 171, 175, 177, 182, 186, 189, 204, 219, 234, 242, 249, 256, 258, 260, 273, 282, 291, 333, 335, 337, 340, 408, 410, 420, 420, 452, 455, 456, 458, 548, 550, 552, 552, 656, 658, 659, 662, 818, 819, 824, 828, 870, 872, 875, 878, 1001, 1002, 1003, 1005, 1016, 1021, 1022, 1032, 1126, 1129, 1129, 1130, 1146, 1154, 1159, 1164, 1194, 1198, 1200, 1219, 1271, 1271, 1275, 1279, 1370, 1371, 1371, 1373, 1388, 1390, 1406, 1411, 1460, 1461, 1475, 1476, 1477, 1488, 1488, 1492, 1500, 1504, 1509, 1509, 3023, 3024, 3024, 3024, 3042, 3043, 3044, 3045, 3080, 3080, 3081, 3082, 3115, 3122, 3123, 3123, 3139, 3141, 3147, 3148], "frequencies_at_zone_boundary_cm-1": {"q = (1/2, 0, 0)": [16, 19, 24, 31, 40, 41, 50, 50, 54, 60, 67, 72, 72, 76, 77, 86, 94, 98, 106, 116, 118, 118, 123, 124, 130, 135, 140, 141, 147, 152, 154, 157, 161, 165, 167, 175, 175, 177, 180, 186, 192, 203, 221, 234, 241, 249, 258, 258, 260, 273, 282, 291, 334, 334, 338, 341, 408, 410, 420, 421, 455, 456, 456, 457, 548, 550, 552, 552, 656, 658, 658, 662, 818, 819, 823, 828, 871, 872, 875, 877, 999, 1002, 1002, 1009, 1016, 1021, 1023, 1038, 1127, 1128, 1131, 1132, 1152, 1156, 1157, 1164, 1196, 1198, 1219, 1221, 1271, 1271, 1275, 1279, 1370, 1371, 1371, 1373, 1388, 1390, 1406, 1411, 1460, 1461, 1475, 1476, 1477, 1488, 1488, 1492, 1500, 1504, 1509, 1509, 3023, 3024, 3024, 3024, 3042, 3043, 3044, 3045, 3080, 3080, 3082, 3082, 3115, 3122, 3123, 3123, 3139, 3141, 3147, 3148], "q = (1/2, 1/2, 1/2)": [32, 32, 40, 40, 50, 50, 56, 56, 68, 68, 74, 74, 85, 85, 88, 88, 103, 103, 106, 106, 119, 119, 128, 128, 135, 135, 147, 147, 149, 149, 153, 153, 160, 160, 170, 170, 179, 179, 186, 186, 205, 205, 211, 211, 246, 246, 249, 249, 278, 278, 279, 279, 338, 338, 338, 338, 413, 413, 413, 413, 454, 454, 455, 455, 551, 551, 552, 552, 658, 658, 658, 658, 822, 822, 823, 823, 875, 875, 875, 875, 1006, 1006, 1009, 1009, 1025, 1025, 1035, 1035, 1129, 1129, 1130, 1130, 1153, 1153, 1157, 1157, 1199, 1199, 1203, 1203, 1273, 1273, 1275, 1275, 1371, 1371, 1372, 1372, 1395, 1395, 1405, 1405, 1467, 1467, 1468, 1468, 1482, 1482, 1489, 1489, 1503, 1503, 1506, 1506, 3024, 3024, 3024, 3024, 3043, 3043, 3044, 3044, 3081, 3081, 3081, 3081, 3119, 3119, 3122, 3122, 3144, 3144, 3144, 3144], "q = (1/2, 0, 1/2)": [33, 33, 34, 34, 42, 42, 50, 50, 66, 66, 69, 69, 73, 73, 86, 86, 99, 99, 105, 105, 115, 115, 132, 132, 137, 137, 143, 143, 148, 148, 150, 150, 155, 155, 169, 169, 177, 177, 186, 186, 199, 199, 218, 218, 245, 245, 256, 256, 274, 274, 284, 284, 334, 334, 339, 339, 409, 409, 420, 420, 453, 453, 457, 457, 549, 549, 552, 552, 657, 657, 660, 660, 819, 819, 826, 826, 871, 871, 876, 876, 1002, 1002, 1006, 1006, 1018, 1018, 1026, 1026, 1128, 1128, 1130, 1130, 1149, 1149, 1162, 1162, 1198, 1198, 1211, 1211, 1271, 1271, 1277, 1277, 1371, 1371, 1372, 1372, 1389, 1389, 1409, 1409, 1466, 1466, 1470, 1470, 1480, 1480, 1491, 1491, 1500, 1500, 1510, 1510, 3024, 3024, 3024, 3024, 3043, 3043, 3044, 3044, 3080, 3080, 3081, 3081, 3119, 3119, 3123, 3123, 3140, 3140, 3147, 3147], "q = (1/2, 1/2, 0)": [33, 33, 38, 38, 47, 47, 56, 56, 61, 61, 69, 69, 82, 82, 93, 93, 101, 101, 108, 108, 113, 113, 126, 126, 135, 135, 145, 145, 149, 149, 164, 164, 169, 169, 172, 172, 177, 177, 181, 181, 192, 192, 227, 227, 246, 246, 253, 253, 261, 261, 288, 288, 337, 337, 339, 339, 411, 411, 414, 414, 453, 453, 455, 455, 550, 550, 553, 553, 657, 657, 660, 660, 822, 822, 824, 824, 874, 874, 876, 876, 1002, 1002, 1012, 1012, 1021, 1021, 1043, 1043, 1128, 1128, 1132, 1132, 1152, 1152, 1158, 1158, 1196, 1196, 1207, 1207, 1272, 1272, 1275, 1275, 1371, 1371, 1373, 1373, 1397, 1397, 1402, 1402, 1461, 1461, 1474, 1474, 1480, 1480, 1495, 1495, 1501, 1501, 1508, 1508, 3024, 3024, 3024, 3024, 3043, 3043, 3045, 3045, 3080, 3080, 3082, 3082, 3118, 3118, 3123, 3123, 3144, 3144, 3144, 3144], "q = (0, 1/2, 1/2)": [34, 34, 37, 37, 49, 49, 58, 58, 70, 70, 73, 73, 85, 85, 88, 88, 99, 99, 108, 108, 119, 119, 124, 124, 134, 134, 149, 149, 153, 153, 153, 153, 168, 168, 170, 170, 179, 179, 181, 181, 204, 204, 211, 211, 247, 247, 249, 249, 278, 278, 279, 279, 337, 337, 338, 338, 412, 412, 414, 414, 454, 454, 454, 454, 551, 551, 552, 552, 658, 658, 658, 658, 822, 822, 823, 823, 875, 875, 875, 875, 1005, 1005, 1011, 1011, 1024, 1024, 1036, 1036, 1128, 1128, 1131, 1131, 1153, 1153, 1157, 1157, 1198, 1198, 1204, 1204, 1273, 1273, 1275, 1275, 1371, 1371, 1372, 1372, 1395, 1395, 1405, 1405, 1467, 1467, 1468, 1468, 1482, 1482, 1489, 1489, 1503, 1503, 1506, 1506, 3024, 3024, 3024, 3024, 3043, 3043, 3044, 3044, 3081, 3081, 3081, 3081, 3119, 3119, 3122, 3122, 3144, 3144, 3144, 3144], "q = (0, 0, 1/2)": [34, 34, 35, 35, 44, 44, 48, 48, 62, 62, 71, 71, 72, 72, 83, 83, 102, 102, 107, 107, 117, 117, 126, 126, 134, 134, 148, 148, 150, 150, 152, 152, 155, 155, 172, 172, 174, 174, 185, 185, 198, 198, 217, 217, 245, 245, 257, 257, 274, 274, 284, 284, 333, 333, 339, 339, 409, 409, 421, 421, 455, 455, 456, 456, 549, 549, 552, 552, 657, 657, 660, 660, 819, 819, 826, 826, 872, 872, 876, 876, 999, 999, 1008, 1008, 1020, 1020, 1025, 1025, 1128, 1128, 1130, 1130, 1152, 1152, 1161, 1161, 1203, 1203, 1208, 1208, 1271, 1271, 1277, 1277, 1371, 1371, 1372, 1372, 1388, 1388, 1409, 1409, 1466, 1466, 1470, 1470, 1480, 1480, 1491, 1491, 1500, 1500, 1510, 1510, 3024, 3024, 3024, 3024, 3043, 3043, 3044, 3044, 3080, 3080, 3081, 3081, 3119, 3119, 3123, 3123, 3140, 3140, 3147, 3147], "q = (0, 1/2, 0)": [35, 35, 38, 38, 48, 48, 57, 57, 65, 65, 70, 70, 76, 76, 95, 95, 98, 98, 106, 106, 117, 117, 126, 126, 137, 137, 143, 143, 150, 150, 162, 162, 165, 165, 172, 172, 178, 178, 186, 186, 191, 191, 227, 227, 246, 246, 254, 254, 261, 261, 288, 288, 337, 337, 339, 339, 412, 412, 414, 414, 453, 453, 455, 455, 550, 550, 553, 553, 657, 657, 660, 660, 822, 822, 824, 824, 874, 874, 876, 876, 1003, 1003, 1010, 1010, 1023, 1023, 1042, 1042, 1129, 1129, 1131, 1131, 1152, 1152, 1158, 1158, 1196, 1196, 1207, 1207, 1272, 1272, 1275, 1275, 1371, 1371, 1373, 1373, 1397, 1397, 1402, 1402, 1461, 1461, 1474, 1474, 1480, 1480, 1494, 1494, 1501, 1501, 1508, 1508, 3024, 3024, 3024, 3024, 3043, 3043, 3045, 3045, 3080, 3080, 3082, 3082, 3118, 3118, 3123, 3123, 3144, 3144, 3144, 3144]}, "dispersion_cm-1": {"(ζ, 0, 0)": {"ζ = 0": [0, 0, 0, 35, 40, 48, 48, 50, 53, 67, 71, 73, 73, 74, 78, 88, 92, "…", 3123, 3139, 3141, 3147, 3148], "ζ = 1/4*": [10, 12, 17, 33, 40, 45, 49, 50, 53, 63, 69, 72, 73, 75, 77, "…", 3123, 3139, 3141, 3147, 3148], "ζ = 1/2": [16, 19, 24, 31, 40, 41, 50, 50, 54, 60, 67, 72, 72, 76, 77, "…", 3123, 3139, 3141, 3147, 3148]}, "(0, ζ, 0)": {"ζ = 0": [0, 0, 0, 35, 41, 48, 49, 50, 53, 70, 71, 73, 73, 74, 78, 88, 92, "…", 3123, 3139, 3141, 3147, 3148], "ζ = 1/4*": [18, 24, 37, 39, 43, 48, 53, 56, 60, 67, 68, 71, 74, 76, 85, "…", 3123, 3141, 3142, 3146, 3147], "ζ = 1/2": [35, 35, 38, 38, 49, 49, 57, 57, 65, 65, 70, 70, 76, 76, 95, 95, 98, 98, 106, 106, 117, 117, 126, 126, 137, 137, 143, 143, 150, 150, "…", 3081, 3081, 3118, 3118, 3123, 3123, 3144, 3144, 3144, 3144]}, "(0, 0, ζ)": {"ζ = 0": [0, 0, 0, 35, 40, 48, 50, 51, 53, 67, 71, 73, 73, 74, 78, 90, 92, "…", 3123, 3139, 3141, 3147, 3148], "ζ = 1/4*": [18, 19, 30, 38, 39, 48, 50, 53, 54, 61, 69, 71, 73, 74, 85, "…", 3124, 3140, 3140, 3147, 3147], "ζ = 1/2": [34, 34, 35, 35, 44, 44, 48, 48, 62, 62, 71, 71, 72, 72, 83, 83, 102, 102, 107, 107, 117, 117, 127, 127, 134, 134, 148, 148, 150, 150, "…", 3081, 3081, 3119, 3119, 3123, 3123, 3140, 3140, 3147, 3147]}}, "density_of_states": {"bin_width_cm-1": 200, "percent_of_modes": [29, 10, 8, 3, 6, 12, 9, 10, 0, 0, 0, 0, 0, 0, 0, 14]}, "mean_frequency_cm-1": 983, "mean_frequency_by_element_cm-1": {"Ag": 77, "H": 1663, "C": 770, "O": 555, "S": 268}, "debye_temperature_of_the_mean_frequency_K": 1885, "widest_gap_cm-1": 1513, "branch_groups": [{"branches": 44, "range_cm-1": [0, 234], "kinetic_energy_percent": {"S": 30, "Ag": 27, "C": 22, "H": 11, "O": 10}}, {"branches": 8, "range_cm-1": [241, 291], "kinetic_energy_percent": {"H": 43, "S": 27, "C": 19}}, {"branches": 4, "range_cm-1": [333, 341], "kinetic_energy_percent": {"S": 66, "C": 23}}, {"branches": 4, "range_cm-1": [408, 421], "kinetic_energy_percent": {"S": 43, "C": 30, "H": 17, "O": 11}}, {"branches": 4, "range_cm-1": [452, 458], "kinetic_energy_percent": {"S": 56, "C": 23, "O": 15}}, {"branches": 4, "range_cm-1": [548, 553], "kinetic_energy_percent": {"C": 84}}, {"branches": 4, "range_cm-1": [656, 662], "kinetic_energy_percent": {"O": 39, "S": 32, "C": 19}}, {"branches": 4, "range_cm-1": [818, 828], "kinetic_energy_percent": {"H": 90}}, {"branches": 4, "range_cm-1": [870, 878], "kinetic_energy_percent": {"C": 42, "O": 28, "H": 26}}, {"branches": 8, "range_cm-1": [999, 1044], "kinetic_energy_percent": {"C": 68, "H": 20}}, {"branches": 4, "range_cm-1": [1126, 1133], "kinetic_energy_percent": {"C": 57, "H": 37}}, {"branches": 4, "range_cm-1": [1146, 1164], "kinetic_energy_percent": {"H": 58, "C": 35}}, {"branches": 4, "range_cm-1": [1194, 1230], "kinetic_energy_percent": {"C": 51, "O": 34, "H": 15}}, {"branches": 4, "range_cm-1": [1271, 1279], "kinetic_energy_percent": {"H": 88}}, {"branches": 4, "range_cm-1": [1370, 1373], "kinetic_energy_percent": {"H": 76, "C": 21}}, {"branches": 4, "range_cm-1": [1388, 1411], "kinetic_energy_percent": {"H": 72, "C": 27}}, {"branches": 12, "range_cm-1": [1460, 1510], "kinetic_energy_percent": {"H": 95}}, {"branches": 4, "range_cm-1": [3023, 3024], "kinetic_energy_percent": {"H": 95}}, {"branches": 4, "range_cm-1": [3042, 3045], "kinetic_energy_percent": {"H": 97}}, {"branches": 4, "range_cm-1": [3080, 3082], "kinetic_energy_percent": {"H": 91}}, {"branches": 4, "range_cm-1": [3115, 3124], "kinetic_energy_percent": {"H": 91}}, {"branches": 4, "range_cm-1": [3139, 3148], "kinetic_energy_percent": {"H": 91}}], "zero_point_energy_meV_per_atom": 182.8, "vibrational_free_energy_meV_per_atom": {"50 K": 182, "100 K": 180, "200 K": 171, "298 K": 157, "600 K": 91, "1000 K": -37}, "vibrational_entropy_J_per_K_mol_atoms": {"50 K": 2.3, "100 K": 5.8, "200 K": 11.5, "298 K": 15.8, "600 K": 25.8, "1000 K": 35.3}, "isochoric_heat_capacity_J_per_K_mol_atoms": {"50 K": 3.5, "100 K": 6.6, "200 K": 9.8, "298 K": 11.9, "600 K": 16.8, "1000 K": 20.1}, "isochoric_specific_heat_at_298_K_J_per_g_K": 0.626, "mean_on_site_force_constant_N_per_m": {"Ag": 54, "H": 228, "C": 716, "O": 455, "S": 211}, "rms_displacement_along_one_axis_at_298_K_Å": {"Ag": 0.173, "H": 0.242, "C": 0.157, "O": 0.158, "S": 0.15}, "rms_displacement_along_one_axis_at_0_K_Å": {"Ag": 0.053, "H": 0.152, "C": 0.07, "O": 0.069, "S": 0.06}, "rms_displacement_by_axis_at_298_K_Å": {"Ag": {"a": 0.184, "b": 0.165, "c": 0.173}, "H": {"a": 0.248, "b": 0.232, "c": 0.253}, "C": {"a": 0.162, "b": 0.151, "c": 0.161}, "O": {"a": 0.169, "b": 0.139, "c": 0.173}, "S": {"a": 0.16, "b": 0.13, "c": 0.158}}}, "ground_state": {"method": "r²SCAN+rVV10", "program": "dft", "energy_above_hull_meV_per_atom": 168, "magnetic_order": "none"}, "notes_on_the_results": {"notes": ["The optical frequencies at Γ are without the shift of the longitudinal modes, which takes none above the highest.", "The zone's boundary is listed only where a wave doubles the cell. The softest mode there has 53% of its kinetic energy on Ag, 28% on S and 11% on C, and moves the atoms mostly along c.", "The displacements are rough, since they rest on long waves that slide layers, chains or molecules past one another.", "The remaining notes are on the crystal's structure and ground state.", "Its volume ends 5% smaller than in the measured structure from which it began. The calculation leaves out thermal and zero-point expansion."]}, "run_times": {"this_property": ["r²SCAN+rVV10 single point, 328 runs: from 22 s (48 atoms, 64 k-points) to 2.9 min (96 atoms, 32 k-points) on 16 vCPUs, summing to 6.2 h.", "r²SCAN DFPT permittivity and Born charges with their ground state (48 atoms, 36 k-points, further k-points of its own for the field's response): 37 s on 16 vCPUs (Intel Xeon).", "phonopy, phonon spectrum and thermal properties from given force constants (48 atoms): 17 s on 4 vCPUs (AMD EPYC).", "phonopy, phonon density of states from given force constants (48 atoms): 6 s on 4 vCPUs (AMD EPYC).", "phonopy, phonon dispersion from given force constants (48 atoms): 2 s on 4 vCPUs (AMD EPYC).", "Together these used 100 vCPU-hours."]}}